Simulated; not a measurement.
{"material": "amorphous SiO₂/largely crystalline HfO₂ with an oxide layer of 75% La and 25% Nb", "family": "dipole layers between amorphous silica and largely crystalline hafnia", "design": {"dopant": "Nb", "codopant": "La", "share": 75}, "added_cations_1e14_per_cm2": {"La": 5.44, "Nb": 1.81}, "method": "Learned potentials made this structure. NEP89 quenched the two films, and PET-MAD relaxed them, and then, with every mass set to 25 u, melted the middle of the stack at 5000 K, held it at 3200 K for 4.5 ps, cooled it to 1400 K in 9 ps and then to 100 K, and relaxed it. r²SCAN at 500 eV (PAW, Γ point, dipole correction) then relaxed it for up to 12 steps, towards 0.12 eV/Å. Atoms tagged 0 stayed where the potentials put them, and those tagged 2 moved as one body. The undoped stacks' and crystalline oxides' values were calculated beforehand in the DFT code, with the same PAW files. A threshold shift is the vacuum step of a blank, which is the same stack with a layer of HfO₂, less this stack's.", "check_against_measurements": "This method missed its check: for six elements, differences between mean shifts were 0.32 V off, where 0.25 was allowed and predicting no change gives 0.44. That supports a large change's direction, and not its size. The other quantities are unchecked. No measured shift was compared for Nb.", "limits": "There is no silicon channel, gate metal or fixed charge, and the layer was put at the interface by hand. The potentials have no explicit long-range electrostatics. PET-MAD's energies favour large dipoles more than r²SCAN's do, so it probably exaggerates differences between layers. The slab's free faces can set its gap. The melt's height is fixed by an assumed volume for each oxide, which the added thickness mostly repeats.", "note": "This is one small glass. Its step scatters from glass to glass by 0.6 to 1.2 V, depending on the layer, so only the mean of many is a prediction. A state's shares are as the DFT code divides it among the atoms, and another division would give other shares.", "zero_of_the_shifts": "The blank only adds HfO₂ to HfO₂, which should shift nothing, yet its vacuum step lies 0.26 ± 0.05 V from that of the stack with no layer, for an unknown cause. So the zero of these shifts is unsure by about that much, and those from the blank were mostly more negative than the measured ones.", "threshold_shift_of_all_cells_V": {"mean": -0.548, "standard_error": 0.065, "cells": 128, "mean_from_the_stack_with_no_layer": -0.283}, "r2SCAN": {"vacuum_step_hafnia_less_silica_eV": -0.577, "slab_gap_eV": 3.308, "highest_filled_state_shares": {"Si": 0.0, "O": 0.95, "Hf": 0.04, "La": 0.0, "Nb": 0.0}, "lowest_empty_state_shares": {"Si": 0.0, "O": 0.33, "Hf": 0.07, "La": 0.04, "Nb": 0.56}, "threshold_shift_V": -1.202, "largest_force_left_eV_per_angstrom": 0.055, "dopants": {"La": {"effective_coordination_number": 5.48, "oxygen_bond_angstrom": 2.437, "share_of_its_oxygens_on_Si": 0.11, "share_of_its_oxygens_on_Hf": 0.86}, "Nb": {"effective_coordination_number": 5.34, "oxygen_bond_angstrom": 1.967, "share_of_its_oxygens_on_Si": 0.0, "share_of_its_oxygens_on_Hf": 0.83}}, "Si_O_Si_bridges": 45, "oxygens_on_one_Si": 6, "O_O_bonds": 0}, "structure_from_the_learned_potentials": {"cell_angstrom": [10.5, 10.5, 30.0], "elements": "Si O O Si O O O O O O O O O O Si O O O O Si O Si O Si O O O Si O O Si O Si Si O O O O O Si O O Si Si Si Si Si O O O O O O Si Si O O O Si Si Si Si O O O O O O Si Si O O O O O Hf O O Hf Hf O O O Hf Hf O Hf O Hf O O Hf O O O O O O O O O O Hf Hf O Hf O Hf Hf Hf O O Hf O O O O O O O O Hf O O O O O O Hf O O Hf O Hf Hf O Hf O Hf Hf Hf O O O O O O La O O O La O O O O O La O O Nb La La La O Nb", "tags": "0110000011001011011111110101001001100110111010111110011011000011000001101222211212122212221112222212212111211111211122111211212112221111222121221111111111111111111111", "positions_angstrom": [[5.218, 5.362, 8.133], [5.512, 8.292, 13.181], [10.28, 2.026, 9.349], [4.324, 3.213, 6.244], [1.137, 1.319, 6.06], [6.629, 0.207, 6.263], [0.399, 10.289, 8.214], [4.559, 6.758, 7.574], [6.16, 5.216, 12.082], [2.978, 1.738, 12.685], [2.836, 3.386, 5.602], [2.194, 7.564, 6.79], [0.788, 8.112, 10.104], [7.838, 1.337, 8.38], [1.074, 3.018, 9.36], [9.347, 6.243, 10.212], [4.456, 1.588, 6.373], [9.09, 9.383, 9.933], [6.63, 0.401, 16.216], [9.36, 1.501, 12.336], [5.243, 5.236, 9.72], [4.344, 9.893, 9.549], [3.635, 0.601, 10.382], [9.671, 2.208, 15.113], [0.028, 6.51, 5.642], [9.584, 7.908, 12.104], [10.154, 7.907, 7.795], [10.489, 7.042, 11.072], [5.563, 3.87, 5.368], [4.366, 4.037, 7.667], [1.759, 2.736, 12.215], [4.326, 9.26, 6.422], [7.028, 4.199, 6.07], [9.485, 4.96, 9.251], [1.046, 6.118, 11.833], [3.38, 8.829, 8.786], [7.637, 2.713, 6.278], [5.233, 9.08, 10.627], [9.89, 3.809, 15.326], [1.472, 2.885, 6.339], [4.874, 2.952, 11.275], [7.431, 9.542, 11.987], [5.829, 9.422, 12.101], [0.607, 7.782, 6.472], [2.307, 5.592, 12.693], [0.201, 0.11, 6.593], [8.95, 9.298, 11.57], [0.752, 1.771, 14.886], [0.21, 2.369, 12.2], [8.726, 1.883, 13.774], [5.273, 0.502, 12.426], [1.792, 2.91, 7.93], [9.182, 0.542, 6.282], [4.978, 4.625, 11.197], [8.663, 2.175, 9.532], [9.522, 5.233, 7.691], [8.381, 3.786, 9.499], [2.099, 2.87, 10.618], [10.381, 8.952, 9.027], [7.81, 1.194, 6.778], [5.103, 0.162, 6.814], [3.623, 8.076, 7.361], [0.489, 4.489, 9.607], [8.347, 1.729, 11.073], [5.194, 0.178, 8.422], [0.514, 9.245, 5.758], [6.644, 5.122, 7.365], [0.252, 3.848, 5.866], [9.777, 5.136, 6.104], [4.211, 1.49, 11.605], [3.574, 5.29, 11.731], [8.309, 4.967, 5.382], [0.146, 10.063, 20.847], [5.418, 8.49, 22.807], [5.42, 5.771, 22.623], [1.922, 7.025, 24.204], [1.921, 5.772, 22.623], [3.644, 1.737, 20.391], [8.753, 5.872, 20.423], [5.416, 1.77, 24.196], [7.04, 9.635, 20.985], [3.667, 0.477, 24.561], [3.631, 9.752, 20.925], [7.168, 9.608, 23.093], [0.169, 4.363, 23.11], [1.916, 3.245, 22.814], [3.482, 8.537, 19.223], [7.165, 2.917, 24.63], [8.915, 1.77, 24.199], [8.918, 3.248, 22.817], [4.847, 6.702, 15.399], [7.438, 1.612, 17.64], [8.822, 2.576, 18.971], [7.168, 8.172, 24.626], [1.912, 0.522, 22.609], [8.922, 5.776, 22.629], [8.915, 0.523, 22.61], [1.92, 8.492, 22.806], [9.398, 5.297, 18.59], [0.166, 2.917, 24.632], [5.417, 0.519, 22.609], [4.143, 10.162, 15.31], [3.668, 4.36, 23.103], [1.926, 0.66, 20.54], [0.106, 4.892, 20.893], [5.426, 5.425, 20.404], [3.67, 8.174, 24.625], [2.136, 5.84, 20.507], [2.626, 6.788, 15.949], [0.087, 3.66, 19.005], [0.475, 2.098, 20.319], [3.689, 4.509, 21.018], [5.419, 7.024, 24.205], [6.831, 6.838, 19.855], [7.115, 1.708, 20.878], [1.939, 4.603, 19.042], [7.165, 0.475, 24.566], [3.672, 5.728, 24.578], [3.991, 6.905, 20.258], [1.122, 2.814, 17.478], [3.676, 7.985, 17.319], [3.669, 9.608, 23.089], [7.23, 4.617, 20.989], [6.882, 5.973, 16.918], [7.169, 5.729, 24.583], [1.65, 7.561, 19.532], [8.919, 8.495, 22.815], [1.035, 5.552, 16.118], [8.972, 1.138, 20.515], [5.419, 3.244, 22.811], [0.176, 5.729, 24.586], [1.915, 1.77, 24.197], [2.131, 10.224, 18.68], [5.505, 0.638, 20.455], [1.611, 3.615, 15.754], [5.721, 4.411, 14.644], [0.17, 9.61, 23.091], [0.164, 0.475, 24.566], [8.921, 7.027, 24.211], [6.045, 6.324, 13.739], [7.168, 4.362, 23.108], [7.767, 6.734, 14.439], [3.666, 2.918, 24.626], [0.173, 8.173, 24.625], [6.322, 3.104, 16.728], [5.626, 1.418, 18.634], [3.41, 4.844, 16.484], [5.306, 1.717, 14.924], [1.901, 4.042, 13.23], [9.824, 10.455, 12.293], [8.454, 10.484, 18.94], [5.775, 8.74, 16.291], [5.539, 9.192, 18.894], [2.584, 6.536, 13.932], [9.117, 7.819, 20.064], [3.263, 2.262, 15.967], [1.198, 8.32, 16.328], [0.022, 8.874, 18.497], [9.048, 1.5, 16.386], [5.153, 4.689, 18.578], [5.492, 4.915, 16.483], [9.122, 5.974, 16.111], [3.653, 2.957, 18.422], [2.132, 0.045, 15.992], [8.067, 8.332, 17.613], [7.379, 8.595, 19.347]]}, "structure_after_r2SCAN": {"cell_angstrom": [10.5, 10.5, 30.0], "elements": "Si O O Si O O O O O O O O O O Si O O O O Si O Si O Si O O O Si O O Si O Si Si O O O O O Si O O Si Si Si Si Si O O O O O O Si Si O O O Si Si Si Si O O O O O O Si Si O O O O O Hf O O Hf Hf O O O Hf Hf O Hf O Hf O O Hf O O O O O O O O O O Hf Hf O Hf O Hf Hf Hf O O Hf O O O O O O O O Hf O O O O O O Hf O O Hf O Hf Hf O Hf O Hf Hf Hf O O O O O O La O O O La O O O O O La O O Nb La La La O Nb", "tags": "0110000011001011011111110101001001100110111010111110011011000011000001101222211212122212221112222212212111211111211122111211212112221111222121221111111111111111111111", "positions_angstrom": [[5.218, 5.362, 8.133], [5.446, 8.332, 13.178], [10.262, 2.029, 9.324], [4.324, 3.213, 6.244], [1.137, 1.319, 6.06], [6.629, 0.207, 6.263], [0.399, 10.289, 8.214], [4.559, 6.758, 7.574], [6.11, 5.208, 12.083], [2.935, 1.742, 12.676], [2.836, 3.386, 5.602], [2.194, 7.564, 6.79], [0.776, 8.11, 10.104], [7.838, 1.337, 8.38], [1.053, 3.02, 9.353], [9.307, 6.263, 10.186], [4.456, 1.588, 6.373], [9.079, 9.38, 9.92], [6.486, 0.456, 16.168], [9.314, 1.517, 12.328], [5.222, 5.234, 9.716], [4.335, 9.9, 9.547], [3.598, 0.6, 10.366], [9.544, 2.242, 15.108], [0.028, 6.51, 5.642], [9.558, 7.925, 12.092], [10.154, 7.907, 7.795], [10.448, 7.049, 11.06], [5.563, 3.87, 5.368], [4.366, 4.037, 7.667], [1.714, 2.74, 12.21], [4.326, 9.26, 6.422], [7.028, 4.199, 6.07], [9.466, 4.965, 9.251], [0.974, 6.08, 11.796], [3.38, 8.829, 8.786], [7.637, 2.713, 6.278], [5.233, 9.096, 10.615], [9.726, 3.843, 15.323], [1.472, 2.885, 6.339], [4.82, 2.96, 11.261], [7.403, 9.563, 11.984], [5.799, 9.447, 12.099], [0.607, 7.782, 6.472], [2.245, 5.592, 12.661], [0.201, 0.11, 6.593], [8.919, 9.314, 11.56], [0.63, 1.83, 14.875], [0.164, 2.384, 12.18], [8.645, 1.903, 13.743], [5.234, 0.521, 12.407], [1.792, 2.91, 7.93], [9.182, 0.542, 6.282], [4.934, 4.629, 11.194], [8.648, 2.184, 9.527], [9.522, 5.233, 7.691], [8.364, 3.793, 9.487], [2.068, 2.865, 10.614], [10.381, 8.952, 9.027], [7.81, 1.194, 6.778], [5.103, 0.162, 6.814], [3.623, 8.076, 7.361], [0.469, 4.49, 9.6], [8.314, 1.737, 11.056], [5.194, 0.178, 8.422], [0.514, 9.245, 5.758], [6.644, 5.122, 7.365], [0.252, 3.848, 5.866], [9.777, 5.136, 6.104], [4.164, 1.498, 11.589], [3.522, 5.298, 11.706], [8.309, 4.967, 5.382], [-0.027, 10.074, 20.807], [5.242, 8.497, 22.773], [5.243, 5.778, 22.588], [1.745, 7.033, 24.17], [1.744, 5.779, 22.588], [3.475, 1.736, 20.371], [8.573, 5.89, 20.399], [5.24, 1.777, 24.162], [6.894, 9.652, 20.952], [3.49, 0.484, 24.526], [3.451, 9.752, 20.892], [6.991, 9.615, 23.059], [-0.008, 4.37, 23.076], [1.739, 3.252, 22.78], [3.312, 8.557, 19.187], [6.989, 2.924, 24.596], [8.739, 1.777, 24.164], [8.742, 3.256, 22.783], [4.692, 6.744, 15.361], [7.275, 1.646, 17.613], [8.653, 2.585, 18.954], [6.991, 8.179, 24.592], [1.735, 0.529, 22.575], [8.746, 5.784, 22.594], [8.739, 0.53, 22.575], [1.744, 8.499, 22.772], [9.215, 5.305, 18.564], [-0.01, 2.924, 24.598], [5.24, 0.526, 22.574], [3.988, 10.231, 15.283], [3.492, 4.367, 23.069], [1.749, 0.672, 20.516], [-0.074, 4.901, 20.862], [5.256, 5.457, 20.385], [3.494, 8.181, 24.591], [1.97, 5.866, 20.478], [2.471, 6.85, 15.901], [-0.085, 3.672, 19.006], [0.31, 2.113, 20.307], [3.515, 4.527, 20.975], [5.243, 7.031, 24.171], [6.657, 6.862, 19.828], [6.935, 1.721, 20.842], [1.755, 4.645, 19.015], [6.989, 0.483, 24.531], [3.495, 5.736, 24.543], [3.82, 6.927, 20.215], [0.961, 2.855, 17.466], [3.512, 8.049, 17.272], [3.493, 9.616, 23.055], [7.052, 4.637, 20.96], [6.676, 6.051, 16.906], [6.993, 5.736, 24.549], [1.488, 7.575, 19.477], [8.743, 8.502, 22.781], [0.881, 5.62, 16.04], [8.787, 1.14, 20.491], [5.242, 3.251, 22.777], [0.0, 5.737, 24.552], [1.739, 1.777, 24.163], [1.958, 10.254, 18.644], [5.331, 0.652, 20.414], [1.47, 3.668, 15.76], [5.509, 4.437, 14.628], [-0.006, 9.618, 23.057], [-0.013, 0.482, 24.532], [8.745, 7.034, 24.177], [5.903, 6.331, 13.729], [6.992, 4.37, 23.074], [7.611, 6.74, 14.426], [3.49, 2.925, 24.592], [-0.003, 8.18, 24.59], [6.188, 3.159, 16.708], [5.456, 1.435, 18.593], [3.24, 4.937, 16.49], [5.145, 1.788, 14.903], [1.853, 4.051, 13.214], [9.793, 10.474, 12.273], [8.266, 10.497, 18.905], [5.629, 8.788, 16.25], [5.382, 9.201, 18.864], [2.494, 6.573, 13.872], [8.947, 7.831, 20.05], [3.128, 2.351, 15.973], [1.042, 8.374, 16.294], [-0.147, 8.896, 18.474], [8.912, 1.52, 16.367], [4.997, 4.722, 18.554], [5.315, 4.96, 16.48], [8.962, 6.018, 16.122], [3.488, 2.999, 18.43], [1.996, 0.09, 16.029], [7.937, 8.341, 17.578], [7.224, 8.613, 19.312]]}, "run_times": ["melt and quench of 2 cells with the learned potential PET-MAD, 64 runs (166 atoms): 2,450 to 6,468 s each on 4 vCPUs (AMD EPYC, Intel Xeon).", "r²SCAN relaxation, 128 runs (166 atoms): 124 to 1,191 s each on 16 vCPUs (AMD EPYC, Intel Xeon).", "HSE06 single point, 4 runs (166 atoms): 526 to 824 s each on 16 vCPUs (AMD EPYC, Intel Xeon)."]}